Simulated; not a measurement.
{"formula": "Y3PdPt2In3", "space_group": "P-62m", "property": "surface energy and work function", "of": {"face": "(1 0 -1 0)", "terminations": ["half a plane of In, with Pt at 0.50 Å beneath it as cut", "half a plane of In, with YPdIn at 1.71 Å beneath it as cut"]}, "method": {"name": "r²SCAN on a slab", "program": "dft", "known_error": "In our r²SCAN tests, work functions were 0.2 eV too low on average and up to 0.7 (37 faces of 16 crystals), and five elements' mean surface energies within 21% of measurement; compounds' are untested."}, "notes": ["The surface stress is rough: in our test on one face of a metal, it went from 0.8 to 1.9 N/m with the mesh and the thickness.", "The cut leaves half of one plane on each side, and a face that ends in a whole plane can have very different values.", "The slab's two sides differ, so its energy and stress are their means, and any pair of numbers is in the order of the terminations.", "The slab is bare and stoichiometric. A learned potential (PET-OMat) chose its cut and starting positions, from which r²SCAN relaxed it, with its middle held. A reconstruction may have been missed, and no other thickness was tried.", "The values leave out spin–orbit coupling."], "values": {"mean_surface_energy_J_per_m2": 1.37, "work_function_eV": [3.94, 3.9], "mean_tensile_surface_stress_averaged_over_directions_N_per_m": 0.8, "outer_atoms_move_out_from_slab_middle_A": [{"In": 0.1}, {"In": -0.24}]}, "structure": {"cell": {"a": 7.677, "c": 3.817}, "sites": [["Y", "3f", 0.4107, 0, 0], ["Pd", "1a", 0, 0, 0], ["Pt", "2d", "1/3", "2/3", 0.5], ["In", "3g", 0.7422, 0, 0.5]], "relaxed_in": "r²SCAN", "starting_structure": "a calculated one from the Open Quantum Materials Database", "slab": {"atoms": 36, "thickness_A": 13.3, "surface_cell": {"a": 3.82, "b": 15.35, "gamma": 90.0}}}, "ground_state": {"method": "r²SCAN", "program": "dft", "energy_above_hull_meV_per_atom": 0, "magnetic_order": "none"}, "notes_on_the_results": {"notes": ["The cut breaks 17.1 Y–In (3.18 to 3.36 Å), 6.8 Pt–In (2.89 Å), 6.8 Y–Pt (3.00 Å), 3.4 Pd–In (2.75 Å) and 3.4 Y–Pd (3.15 Å) bonds per nm², for the two new faces together.", "Another cut of this face gives 1.35 J/m², as the mean of its two sides.", "Another cut of this face gives 1.35 J/m²."]}, "run_times": {"this_property": ["The learned potential PET-OMat, first guess at the structure, which DFT may not use (9 atoms): 10 s on 4 vCPUs (AMD EPYC).", "The learned potential PET-OMat, screening and relaxations of candidate slabs, 3 runs (at most 112 atoms): from 41 s (1 face) to 3.8 min (9 faces) on 16 vCPUs (AMD EPYC), summing to 5.8 min.", "r²SCAN relaxation in a fixed cell, 6 runs (cell with vacuum): from 63 s (18 atoms, 50 k-points, 6 steps) to 6.3 min (54 atoms, 20 k-points, 5 steps) on 16 vCPUs, summing to 14 min.", "r²SCAN single point, 8 runs: from 42 s (18 atoms, 120 k-points, cell with vacuum) to 3.1 min (54 atoms, 45 k-points, cell with vacuum) on 16 vCPUs (Intel Xeon), summing to 13 min.", "r²SCAN single point, 3 runs (9 atoms): from 1.9 min (1,200 k-points) to 2.5 min (1,275 k-points) on 4 vCPUs (Intel Xeon), summing to 6.7 min.", "Together these used 9.2 vCPU-hours.", "These runs were for 6 cuts of its faces together."]}}